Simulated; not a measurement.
{"material": "amorphous SiO₂/largely crystalline HfO₂ with an oxide layer of 50% Ga and 50% Ta", "family": "dipole layers between amorphous silica and largely crystalline hafnia", "design": {"dopant": "Ta", "codopant": "Ga", "share": 50}, "added_cations_1e14_per_cm2": {"Ga": 3.63, "Ta": 3.63}, "method": "Learned potentials made this structure. NEP89 quenched the two films, and PET-MAD relaxed them, and then, with every mass set to 25 u, melted the middle of the stack at 5000 K, held it at 3200 K for 4.5 ps, cooled it to 1400 K in 9 ps and then to 100 K, and relaxed it. r²SCAN at 500 eV (PAW, Γ point, dipole correction) then relaxed it for up to 12 steps, towards 0.12 eV/Å. Atoms tagged 0 stayed where the potentials put them, and those tagged 2 moved as one body. The undoped stacks' and crystalline oxides' values were calculated beforehand in the DFT code, with the same PAW files. A threshold shift is the vacuum step of a blank, which is the same stack with a layer of HfO₂, less this stack's.", "check_against_measurements": "This method missed its check: for six elements, differences between mean shifts were 0.32 V off, where 0.25 was allowed and predicting no change gives 0.44. That supports a large change's direction, and not its size. The other quantities are unchecked. No measured shift was compared for Ga.", "limits": "There is no silicon channel, gate metal or fixed charge, and the layer was put at the interface by hand. The potentials have no explicit long-range electrostatics. PET-MAD's energies favour large dipoles more than r²SCAN's do, so it probably exaggerates differences between layers. The slab's free faces can set its gap. The melt's height is fixed by an assumed volume for each oxide, which the added thickness mostly repeats.", "note": "This is one small glass. Its step scatters from glass to glass by 0.6 to 1.2 V, depending on the layer, so only the mean of many is a prediction. A state's shares are as the DFT code divides it among the atoms, and another division would give other shares.", "zero_of_the_shifts": "The blank only adds HfO₂ to HfO₂, which should shift nothing, yet its vacuum step lies 0.26 ± 0.05 V from that of the stack with no layer, for an unknown cause. So the zero of these shifts is unsure by about that much, and those from the blank were mostly more negative than the measured ones.", "threshold_shift_of_all_cells_V": {"mean": 0.022, "standard_error": 0.058, "cells": 127, "mean_from_the_stack_with_no_layer": 0.29}, "r2SCAN": {"vacuum_step_hafnia_less_silica_eV": -1.681, "slab_gap_eV": 3.606, "highest_filled_state_shares": {"O": 0.96, "Si": 0.0, "Hf": 0.04, "Ta": 0.0, "Ga": 0.0}, "lowest_empty_state_shares": {"O": 0.38, "Si": 0.0, "Hf": 0.2, "Ta": 0.42, "Ga": 0.0}, "threshold_shift_V": 0.253, "largest_force_left_eV_per_angstrom": 0.485, "dopants": {"Ga": {"effective_coordination_number": 3.97, "oxygen_bond_angstrom": 1.849, "share_of_its_oxygens_on_Si": 0.35, "share_of_its_oxygens_on_Hf": 0.71}, "Ta": {"effective_coordination_number": 5.87, "oxygen_bond_angstrom": 1.987, "share_of_its_oxygens_on_Si": 0.26, "share_of_its_oxygens_on_Hf": 0.74}}, "Si_O_Si_bridges": 39, "oxygens_on_one_Si": 18, "O_O_bonds": 0}, "structure_from_the_learned_potentials": {"cell_angstrom": [10.5, 10.5, 29.0], "elements": "O Si Si Si O O O Si O O O Si Si O Si O Si Si Si O Si O O Si O O O Si Si O O O O O Si O O Si O O Si O O O O Si O O Si O O O O Si O Si O O O Si Si O O Si O O O O O O O O O O O O O O O Hf O O O Hf O O O Hf O O Hf O Hf O O O O Hf O O O Hf O O Hf O O Hf Hf Hf O O O Hf O Hf O O O O O Hf Hf Hf Hf O O O Hf Hf O O Hf O O O Hf Hf Hf O Hf O O O O Ta O O O Ga Ga O O Ga Ta O O O O O Ta Ta O O O Ga O O", "tags": "001111000001101110010001101001100011101001111100110101001111100011011110122121111112121212212111211222211221211221212212121221111222122211212221111111111111111111111111", "positions_angstrom": [[3.377, 3.662, 5.771], [4.443, 4.417, 6.754], [7.184, 6.626, 8.92], [8.887, 5.439, 19.151], [7.772, 7.197, 12.482], [7.543, 5.638, 14.92], [4.053, 10.207, 8.219], [3.452, 9.07, 7.216], [10.32, 10.194, 5.584], [0.429, 7.787, 6.867], [9.6, 4.135, 7.082], [9.124, 9.538, 15.274], [5.034, 0.163, 9.423], [0.727, 4.237, 5.127], [5.244, 1.981, 14.99], [2.435, 1.134, 11.972], [0.655, 7.422, 11.2], [1.226, 7.245, 8.216], [0.24, 4.218, 8.201], [2.708, 2.902, 10.093], [5.361, 7.169, 6.699], [0.87, 9.965, 8.039], [9.397, 2.346, 5.093], [8.519, 8.586, 12.471], [0.648, 1.295, 9.959], [4.699, 8.564, 6.312], [8.71, 4.323, 11.798], [9.644, 3.925, 5.495], [10.428, 0.563, 8.714], [10.1, 8.291, 12.049], [9.087, 10.347, 9.214], [4.219, 6.012, 6.632], [7.773, 5.666, 7.726], [6.551, 6.678, 5.707], [1.639, 2.092, 10.976], [4.998, 3.915, 10.792], [0.762, 3.262, 11.808], [0.819, 9.331, 6.539], [6.193, 4.499, 16.915], [2.749, 7.837, 8.054], [1.814, 3.294, 5.973], [8.136, 7.874, 9.34], [8.356, 9.419, 13.858], [9.509, 8.024, 15.697], [4.414, 6.448, 11.256], [3.527, 7.216, 12.372], [6.019, 4.172, 6.362], [0.948, 5.666, 8.312], [7.88, 9.444, 9.755], [6.504, 10.044, 9.166], [9.992, 1.498, 7.461], [0.51, 5.753, 11.47], [1.41, 1.772, 5.563], [4.236, 3.12, 9.625], [2.364, 9.515, 6.088], [7.235, 5.285, 6.217], [10.294, 0.141, 15.068], [5.073, 1.779, 9.332], [0.595, 7.755, 9.631], [10.154, 4.32, 11.166], [5.586, 5.328, 11.285], [4.112, 3.984, 8.279], [5.928, 7.349, 8.227], [10.37, 1.303, 5.879], [6.735, 5.768, 10.213], [10.086, 3.901, 9.612], [1.483, 3.366, 7.571], [7.861, 9.562, 11.36], [4.474, 10.256, 10.872], [6.092, 5.108, 12.836], [2.139, 7.763, 11.717], [8.346, 4.826, 5.1], [6.753, 10.328, 18.717], [3.456, 5.318, 22.089], [10.455, 0.067, 22.086], [8.73, 9.24, 19.625], [6.955, 7.845, 21.899], [1.906, 3.805, 20.132], [5.081, 6.617, 20.217], [1.993, 0.179, 18.395], [1.782, 1.159, 16.58], [0.726, 6.904, 18.009], [3.544, 1.782, 18.423], [10.456, 3.844, 23.475], [1.137, 6.087, 15.463], [8.704, 2.55, 23.846], [8.764, 1.486, 20.19], [1.705, 1.181, 22.369], [8.029, 4.212, 19.7], [5.205, 7.803, 23.854], [3.456, 3.842, 23.472], [5.133, 1.027, 16.278], [5.207, 1.18, 22.369], [8.322, 10.2, 16.563], [3.798, 9.733, 18.357], [6.28, 7.442, 18.156], [3.454, 2.591, 21.885], [0.093, 8.171, 19.579], [10.086, 1.842, 18.046], [1.709, 4.99, 23.906], [3.455, 0.064, 22.083], [8.705, 6.436, 22.386], [1.705, 2.55, 23.84], [9.86, 5.555, 13.846], [0.524, 2.763, 16.25], [8.706, 10.247, 23.903], [10.456, 5.32, 22.093], [6.819, 8.4, 19.782], [10.454, 9.1, 23.481], [5.54, 4.931, 14.954], [1.3, 3.362, 14.554], [5.206, 2.549, 23.841], [10.448, 2.595, 21.888], [9.38, 6.057, 15.805], [5.206, 4.989, 23.904], [1.276, 5.069, 13.7], [10.446, 7.847, 21.9], [8.703, 7.804, 23.861], [7.474, 2.037, 17.899], [6.954, 2.593, 21.886], [10.355, 4.743, 19.362], [8.705, 1.183, 22.371], [6.928, 2.589, 19.792], [5.208, 6.432, 22.382], [6.957, 3.842, 23.474], [8.803, 6.734, 20.145], [0.039, 9.855, 18.252], [9.26, 3.752, 16.08], [0.059, 2.713, 19.821], [3.456, 9.098, 23.478], [6.958, 5.318, 22.091], [1.707, 10.245, 23.9], [2.555, 7.141, 16.354], [5.204, 10.245, 23.901], [1.703, 7.804, 23.853], [8.707, 4.991, 23.907], [5.2, 5.769, 18.206], [3.668, 8.218, 19.873], [6.956, 9.098, 23.48], [1.814, 9.141, 19.872], [1.706, 6.433, 22.383], [6.956, 0.065, 22.086], [3.453, 7.843, 21.898], [1.662, 6.612, 20.322], [1.263, 4.145, 17.373], [8.723, 0.281, 18.311], [4.411, 6.233, 16.051], [2.09, 8.986, 16.495], [4.939, 1.019, 13.669], [1.534, 10.303, 15.347], [8.059, 5.512, 13.062], [5.428, 3.976, 19.607], [5.175, 1.595, 20.268], [5.127, 0.45, 17.988], [3.791, 10.416, 12.683], [3.073, 6.101, 13.495], [1.526, 1.317, 20.096], [6.716, 2.745, 14.936], [5.207, 9.25, 20.455], [3.485, 4.53, 18.494], [3.733, 3.01, 19.789], [1.738, 5.358, 18.823], [3.266, 6.878, 18.243], [2.486, 9.97, 13.917], [4.334, 3.338, 14.883], [7.563, 3.249, 16.499], [4.309, 8.526, 12.899], [8.622, 5.888, 17.661]]}, "structure_after_r2SCAN": {"cell_angstrom": [10.5, 10.5, 29.0], "elements": "O Si Si Si O O O Si O O O Si Si O Si O Si Si Si O Si O O Si O O O Si Si O O O O O Si O O Si O O Si O O O O Si O O Si O O O O Si O Si O O O Si Si O O Si O O O O O O O O O O O O O O O Hf O O O Hf O O O Hf O O Hf O Hf O O O O Hf O O O Hf O O Hf O O Hf Hf Hf O O O Hf O Hf O O O O O Hf Hf Hf Hf O O O Hf Hf O O Hf O O O Hf Hf Hf O Hf O O O O Ta O O O Ga Ga O O Ga Ta O O O O O Ta Ta O O O Ga O O", "tags": "001111000001101110010001101001100011101001111100110101001111100011011110122121111112121212212111211222211221211221212212121221111222122211212221111111111111111111111111", "positions_angstrom": [[3.377, 3.662, 5.771], [4.443, 4.417, 6.754], [7.183, 6.62, 8.917], [9.051, 4.916, 19.177], [7.922, 6.957, 12.494], [7.822, 5.209, 14.964], [4.053, 10.207, 8.219], [3.452, 9.07, 7.216], [10.32, 10.194, 5.584], [0.429, 7.787, 6.867], [9.6, 4.135, 7.082], [9.22, 9.102, 15.312], [5.043, 0.1, 9.432], [0.727, 4.237, 5.127], [5.384, 1.606, 15.063], [2.658, 1.188, 11.862], [0.707, 7.32, 11.204], [1.226, 7.245, 8.216], [0.24, 4.218, 8.201], [2.709, 2.992, 10.059], [5.361, 7.169, 6.699], [0.87, 9.965, 8.039], [9.397, 2.346, 5.093], [8.589, 8.391, 12.49], [0.706, 1.271, 9.954], [4.699, 8.564, 6.312], [8.77, 4.152, 11.796], [9.644, 3.925, 5.495], [10.428, 0.563, 8.714], [10.183, 8.182, 12.094], [9.11, 10.352, 9.289], [4.219, 6.012, 6.632], [7.773, 5.666, 7.726], [6.551, 6.678, 5.707], [1.728, 2.07, 10.93], [5.081, 3.837, 10.777], [0.849, 3.22, 11.823], [0.819, 9.331, 6.539], [6.421, 4.003, 16.942], [2.749, 7.837, 8.054], [1.814, 3.294, 5.973], [8.167, 7.854, 9.306], [8.399, 9.124, 13.925], [9.629, 7.57, 15.662], [4.464, 6.26, 11.473], [3.553, 7.09, 12.498], [6.019, 4.172, 6.362], [0.948, 5.666, 8.312], [7.914, 9.405, 9.791], [6.539, 10.028, 9.215], [9.992, 1.498, 7.461], [0.504, 5.674, 11.412], [1.41, 1.772, 5.563], [4.256, 3.104, 9.612], [2.364, 9.515, 6.088], [7.235, 5.285, 6.217], [10.404, -0.31, 15.156], [5.03, 1.716, 9.381], [0.639, 7.749, 9.656], [10.201, 4.242, 11.15], [5.691, 5.211, 11.338], [4.112, 3.984, 8.279], [5.928, 7.349, 8.227], [10.37, 1.303, 5.879], [6.742, 5.771, 10.226], [10.125, 3.821, 9.607], [1.483, 3.366, 7.571], [7.906, 9.383, 11.406], [4.49, 10.053, 10.839], [6.248, 4.882, 12.855], [2.205, 7.571, 11.739], [8.346, 4.826, 5.1], [6.858, 9.93, 18.747], [3.578, 4.854, 22.05], [10.577, -0.397, 22.047], [8.824, 8.756, 19.604], [7.077, 7.381, 21.86], [2.074, 3.39, 20.064], [5.178, 6.161, 20.141], [2.019, -0.181, 18.49], [1.958, 0.598, 16.566], [0.622, 6.435, 18.054], [3.583, 1.392, 18.462], [10.578, 3.38, 23.436], [1.327, 5.475, 15.588], [8.826, 2.086, 23.807], [8.902, 0.959, 20.172], [1.828, 0.717, 22.33], [8.436, 3.57, 19.839], [5.327, 7.339, 23.816], [3.578, 3.379, 23.433], [5.295, 0.669, 16.357], [5.33, 0.716, 22.33], [8.402, 9.704, 16.606], [3.796, 9.303, 18.28], [6.423, 7.024, 18.119], [3.576, 2.128, 21.846], [0.172, 7.703, 19.561], [10.333, 1.334, 18.069], [1.832, 4.526, 23.867], [3.578, -0.399, 22.044], [8.828, 5.972, 22.347], [1.827, 2.086, 23.801], [10.066, 5.206, 13.882], [0.733, 2.237, 16.217], [8.828, 9.783, 23.864], [10.579, 4.856, 22.054], [6.877, 7.968, 19.764], [10.577, 8.636, 23.442], [5.888, 4.434, 14.937], [1.462, 2.911, 14.52], [5.328, 2.085, 23.802], [10.57, 2.132, 21.849], [9.659, 5.622, 15.935], [5.328, 4.525, 23.866], [1.393, 4.626, 13.704], [10.569, 7.383, 21.861], [8.825, 7.34, 23.822], [7.742, 1.586, 17.886], [7.076, 2.129, 21.847], [10.572, 4.356, 19.348], [8.827, 0.719, 22.332], [7.076, 2.076, 19.754], [5.33, 5.968, 22.344], [7.079, 3.378, 23.435], [8.89, 6.225, 20.13], [0.158, 9.358, 18.206], [9.499, 3.249, 16.032], [0.14, 2.346, 19.81], [3.578, 8.634, 23.439], [7.08, 4.854, 22.052], [1.829, 9.782, 23.861], [2.953, 6.572, 15.93], [5.327, 9.781, 23.862], [1.825, 7.34, 23.814], [8.83, 4.527, 23.868], [5.39, 5.319, 18.125], [3.701, 7.71, 19.766], [7.078, 8.634, 23.442], [1.898, 8.705, 19.858], [1.828, 5.969, 22.344], [7.079, -0.399, 22.047], [3.576, 7.379, 21.859], [1.912, 6.17, 20.253], [1.44, 3.576, 17.397], [8.873, -0.19, 18.325], [4.828, 5.763, 15.988], [2.427, 8.352, 15.97], [5.055, 0.701, 13.723], [1.663, 9.807, 15.279], [8.235, 5.301, 13.119], [5.672, 3.526, 19.535], [5.303, 1.152, 20.226], [5.197, -0.044, 18.015], [3.834, 10.292, 12.641], [3.048, 6.058, 13.713], [1.587, 0.896, 20.154], [6.877, 2.341, 14.958], [5.225, 8.784, 20.356], [3.68, 4.14, 18.476], [3.894, 2.63, 19.766], [1.887, 4.962, 18.699], [3.322, 6.439, 17.998], [2.316, 9.968, 13.624], [4.496, 2.972, 14.938], [7.809, 2.81, 16.512], [4.312, 8.4, 13.015], [8.673, 5.23, 17.673]]}, "run_times": ["melt and quench of 2 cells with the learned potential PET-MAD, 64 runs (168 atoms): 1,980 to 5,431 s each on 4 vCPUs (AMD EPYC, Intel Xeon).", "r²SCAN relaxation, 128 runs (168 atoms): 87 to 1,129 s each on 16 vCPUs (AMD EPYC, Intel Xeon).", "HSE06 single point, 4 runs (168 atoms): 411 to 964 s each on 16 vCPUs (AMD EPYC, Intel Xeon)."]}